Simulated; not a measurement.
{"formula": "Sr2Bi2O5", "space_group": "P2_1/m", "property": "band gap", "method": {"name": "HSE06, without phonons or spin–orbit coupling, but for the values that name the coupling", "program": "dft", "known_error": "In our tests on 150 semiconductors to which it gave 1 to 4 eV, HSE06 missed the measured gap by 0.3 eV on average, and was up to about 1 eV too narrow in ionic ones."}, "notes": ["HSE06's band edges were sought on its k-mesh, at points where the ground state's bands lie at or near their edges, and where its own levels pointed to a narrower gap. So a place that symmetry doesn't fix is usually taken from those bands, and is only rough.", "The change that spin–orbit coupling makes to the gap is from HSE06 made self-consistent with it.", "Coordinates of k are in the reciprocal axes of the conventional cell."], "values": {"band_gap_eV": 3.21, "gap_type": "indirect", "valence_top_at": "Γ", "conduction_bottom_at": "near k = (0, 0.27, 0)", "least_direct_gap_eV": 3.28, "least_direct_gap_at": "near k = (0, 0.21, 0)", "band_gap_with_spin_orbit_eV": 3.17, "least_direct_gap_with_spin_orbit_eV": 3.23}, "structure": {"cell": {"a": 7.433, "b": 6.186, "c": 7.666, "beta": 104.49}, "sites": [["Sr", "2e", 0.1058, 0.25, 0.1495], ["Sr", "2e", 0.1325, 0.25, 0.6579], ["Bi", "2e", 0.617, 0.25, 0.0364], ["Bi", "2e", 0.6333, 0.25, 0.5256], ["O", "2e", 0.5162, 0.25, 0.7518], ["O", "4f", 0.1719, 0.5106, 0.4091], ["O", "4f", 0.1865, 0.5106, 0.9276]], "relaxed_in": "r²SCAN", "starting_structure": "a calculated one from the Materials Project"}, "ground_state": {"method": "r²SCAN", "program": "dft", "energy_above_hull_meV_per_atom": 0, "band_gap_eV": 2.68, "band_gap_with_spin_orbit_eV": 2.62, "magnetic_order": "none"}, "notes_on_the_results": {"notes": ["At their nearest, the two edges' k-points lie 0.27 Å⁻¹ apart."]}, "run_times": {"this_property": ["HSE06 single point with band energies, 2 runs (18 atoms, bands at 3 k-points): 19 s (18 k-points) and 20 s (24 k-points) on 16 vCPUs (AMD EPYC).", "HSE06+SOC single point with band energies (18 atoms, 18 k-points, bands at 3 k-points): 63 s on 32 vCPUs (AMD EPYC).", "Together these used 44 vCPU-minutes."]}}